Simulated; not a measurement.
{"formula": "Y6Ag16Al7", "space_group": "Fm-3m", "property": "relaxed structure and formation energy", "method": {"name": "r²SCAN", "program": "dft", "known_error": "On alloys and other crystals with few anions or none in our tests, it missed measured formation enthalpies by 0.05 eV per atom and volumes by 1.5% on average. Its competing phases and elements may have used any of our builds. Put on one zero, their energies agreed within 0.13 meV per atom in nine of ten, but about one magnetic run in fifty ended in another state."}, "notes": ["A learned potential took the relaxation's first steps, and DFT finished it. No distortion of lower symmetry was looked for, except any that an order of spins or orbitals brings, so the crystal may be unstable against one.", "The hull is built from a list of measured and predicted phases of these elements, in the same method. Most of those were relaxed by a learned potential and then loosely by DFT, which in a few left the potential's cell as it was.", "In our tests the cohesive energies of 22 transition metals missed by 0.4 eV per atom on average, and a compound carries its elements' errors in proportion.", "The states at the Fermi level are averaged over about 0.1 eV.", "A label such as Ag1 counts that element's sites, in the structure's order.", "The formation energy is relative to hcp Y (ferromagnetic in r²SCAN, unlike the real metal; the moments lower that metal by about 40 meV per Y atom), fcc Ag and fcc Al.", "Our list of phases has no other structure of this formula, so none was compared."], "structure": {"cell": {"a": 13.078}, "sites": [["Y", "24e", 0.2892, 0, 0], ["Ag", "32f", 0.1182, 0.1182, 0.1182], ["Ag", "32f", 0.3323, 0.3323, 0.3323], ["Al", "4a", 0, 0, 0], ["Al", "24d", 0, 0.25, 0.25]], "relaxed_in": "r²SCAN", "before_relaxation": {"source": "a guess, made by putting other elements into another crystal's structure, and relaxing or resizing it with learned potentials", "space_group": "Fm-3m", "cell": {"a": 13.112}, "sites": [["Y", "24e", 0.29, 0, 0], ["Ag", "32f", 0.1181, 0.1181, 0.1181], ["Ag", "32f", 0.3321, 0.3321, 0.3321], ["Al", "4a", 0, 0, 0], ["Al", "24d", 0, 0.25, 0.25]]}}, "values": {"formation_energy_eV_per_atom": -0.349, "energy_above_hull_meV_per_atom": 3, "cohesive_energy_eV_per_atom": 3.65, "band_gap_eV": 0.0, "states_at_fermi_level_per_eV_per_atom": 0.44, "unenhanced_sommerfeld_coefficient_mJ_per_K2_per_mol_of_atoms": 1.04, "density_g_per_cm3": 7.27, "volume_Å3_per_atom": 19.28, "magnetic_order": "none", "dimensions_of_bonding": 3, "is_polar": false, "nearest_neighbours_Å": {"Ag–Al": 2.67, "Y–Ag": 3.13}, "neighbours": {"Y": "8 Ag (4 at 3.13 and 4 at 3.15 Å), 4 Al at 3.31 Å and 4 Y at 3.90 Å [1 more Al at 3.78 Å]", "Ag1": "4 Al (1 at 2.68 and 3 at 2.89 Å), 6 Ag (3 at 2.95 and 3 at 3.09 Å) and 3 Y at 3.13 Å", "Ag2": "3 Al at 2.67 Å, 6 Ag (3 at 2.95 and 3 at 3.04 Å) and 3 Y at 3.15 Å [icosahedron]", "Al1": "8 Ag at 2.68 Å [cube]", "Al2": "8 Ag (4 at 2.67 and 4 at 2.89 Å) and 4 Y at 3.31 Å [icosahedron]"}, "lowest_mixture_of_other_formulas": [{"formula": "Y2Ag4Al3", "space_group": "C2/m", "share_of_atoms": 0.724, "formation_energy_eV_per_atom": -0.415, "structure_is_from": "our own calculations"}, {"formula": "Y14Ag51", "space_group": "P-6", "share_of_atoms": 0.213, "formation_energy_eV_per_atom": -0.239, "structure_is_from": "the Materials Project"}, {"formula": "Ag", "share_of_atoms": 0.062}], "energy_above_that_mixture_meV_per_atom": 3}, "notes_on_the_results": {"notes": ["The relaxed crystal is itself among the listed phases, one built by analogy with a form of Dy₆Cu₁₆Al₇.", "No lower state came from starting with parallel or opposed spins."]}, "run_times": {"relaxation_and_ground_state": ["The learned potential PET-MAD, first guess at the structure, which DFT may not use (29 atoms): 10 s on 4 vCPUs (AMD EPYC).", "r²SCAN single point, 2 runs (29 atoms): 27 s (4×4×4 k-mesh, light settings) and 40 s (16 k-points, spin-polarised) on 4 vCPUs (Intel Xeon).", "r²SCAN single point, 9 runs: from 16 s (29 atoms, 4×4×4 k-mesh, spin-polarised, light settings) to 69 s (58 atoms, 32 k-points, spin-polarised, light settings) on 16 vCPUs (Intel Xeon), summing to 5.6 min.", "r²SCAN relaxation (29 atoms, 4×4×4 k-mesh, 4 steps): 16 s on 16 vCPUs (Intel Xeon).", "r²SCAN single point with band energies (29 atoms, 5×5×5 k-mesh, bands at 32 k-points): 26 s on 16 vCPUs (Intel Xeon).", "Together these used 1.8 vCPU-hours."]}}